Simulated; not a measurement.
{"formula": "La12Co6In", "space_group": "Im-3", "property": "relaxed structure and formation energy", "method": {"name": "r²SCAN", "program": "dft", "known_error": "On magnetic metals in our tests, it missed measured formation enthalpies by 0.08 eV per atom and volumes by 2% on average. Its competing phases and elements may have used any of our builds. Put on one zero, their energies agreed within 0.13 meV per atom in nine of ten, but about one magnetic run in fifty ended in another state."}, "notes": ["A learned potential took the relaxation's first steps, and DFT finished it. No distortion of lower symmetry was looked for, except any that an order of spins or orbitals brings, so the crystal may be unstable against one.", "The hull is built from a list of measured and predicted phases of these elements, in the same method. Most of those were relaxed by a learned potential and then loosely by DFT, which in a few left the potential's cell as it was.", "In our tests the cohesive energies of 22 transition metals missed by 0.4 eV per atom on average, and a compound carries its elements' errors in proportion.", "The states at the Fermi level are averaged over about 0.1 eV.", "The formation energy is relative to double hcp La, ferromagnetic fcc Co (lower in r²SCAN than its usual form) and tetragonal In.", "Our list of phases has no other structure of this formula, so none was compared.", "The relaxed crystal is itself among the listed phases, one from the Materials Project.", "r²SCAN puts the magnetic metals Cr, Fe and Co too low in energy beside many of their compounds, so one that has been made can seem unstable, most of all where that element is among its competing phases. In our tests, the formation energies of CoSb, Co₂P, Zr₂Co, HfCo₂, FeGe, FeSi and Cr₃Si lay about 0.1 to 0.2 eV per atom above measured ones, but those of Pt's alloys with Cr or Fe (CrPt₃, FePt, FePt₃ and Fe₃Pt) lay about as far below.", "r²SCAN can give a metal moments that are too large, or that the real one lacks, and can choose the wrong order."], "caution": "Some of these results are doubtful; see the notes after them.", "structure": {"cell": {"a": 10.198}, "sites": [["La", "24g", 0, 0.1913, 0.31], ["Co", "12e", 0.1106, 0, 0.5], ["In", "2a", 0, 0, 0]], "relaxed_in": "r²SCAN", "before_relaxation": {"source": "a calculated one from the Materials Project", "space_group": "Im-3", "cell": {"a": 10.158}, "sites": [["La", "24g", 0, 0.1886, 0.31], ["Co", "12e", 0.1171, 0, 0.5], ["In", "2a", 0, 0, 0]]}}, "values": {"formation_energy_eV_per_atom": -0.081, "energy_above_hull_meV_per_atom": 54, "cohesive_energy_eV_per_atom": 4.18, "band_gap_eV": 0.0, "states_at_fermi_level_per_eV_per_atom": 0.83, "unenhanced_sommerfeld_coefficient_mJ_per_K2_per_mol_of_atoms": 1.95, "density_g_per_cm3": 6.69, "volume_Å3_per_atom": 27.91, "magnetic_order": "ferrimagnetic", "kind_of_order_is_decided_in_this_method": false, "net_moment_μB_per_formula_unit": 0.67, "dimensions_of_bonding": 3, "is_polar": false, "nearest_neighbours_Å": {"Co–Co": 2.26, "La–Co": 2.8, "La–In": 3.72}, "neighbours": {"La": "3 Co (1 at 2.80 and 2 at 2.97 Å), 10 La at 3.70 to 3.91 Å and 1 In at 3.72 Å [1 more Co at 3.75 Å]", "Co": "1 Co at 2.26 Å and 6 La (2 at 2.80 and 4 at 2.97 Å)", "In": "12 La at 3.72 Å [icosahedron]"}, "lowest_mixture_of_other_formulas": [{"formula": "LaCo", "space_group": "P6_3/mmc", "share_of_atoms": 0.468, "formation_energy_eV_per_atom": -0.07, "structure_is_from": "our own calculations"}, {"formula": "La4Co", "space_group": "I4_1/amd", "share_of_atoms": 0.322, "formation_energy_eV_per_atom": -0.05, "structure_is_from": "Alexandria"}, {"formula": "La8CoIn3", "space_group": "P6_3mc", "share_of_atoms": 0.21, "formation_energy_eV_per_atom": -0.41, "structure_is_by_analogy": true}], "energy_above_that_mixture_meV_per_atom": 54}, "notes_on_the_results": {"notes": ["The magnetic order is undecided, since the lowest states are too close to rank with confidence.", "A non-collinear magnetic order, of which none was calculated, is likely to be lower."]}, "run_times": {"relaxation_and_ground_state": ["r²SCAN single point, 2 runs (19 atoms): 21 s (5×5×5 k-mesh, light settings) and 47 s (3×3×3 k-mesh, spin-polarised) on 4 vCPUs (Intel Xeon).", "r²SCAN single point, 12 runs (spin-polarised): from 9 s (19 atoms, 108 k-points, light settings) to 5.6 min (38 atoms, 108 k-points) on 16 vCPUs, summing to 12 min.", "r²SCAN relaxation (19 atoms, 5×5×5 k-mesh, spin-polarised, 5 steps): 18 s on 16 vCPUs (AMD EPYC).", "r²SCAN single point, 3 runs (19 atoms, 5×5×5 k-mesh, spin-polarised, light settings): 1.7 to 4.2 min each on 16 vCPUs (AMD EPYC), summing to 10 min.", "r²SCAN single point with band energies (19 atoms, 6×6×6 k-mesh, bands at 95 k-points, spin-polarised): 68 s on 16 vCPUs (AMD EPYC).", "Together these used 6.4 vCPU-hours."]}}